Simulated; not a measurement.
{"formula": "SrPdP", "space_group": "P6_3/mmc", "property": "electron–phonon coupling and superconductivity", "method": {"name": "Harmonic phonons and their coupling to the electrons by linear response in r²SCAN, without spin–orbit coupling, and then the isotropic Eliashberg equations, with an assumed μ* of 0.13, the conventional value (arXiv:cond-mat/9604124), which we take at the phonons' root mean square energy", "program": "dft", "known_error": "In our tests on 39 superconductors it gave 0.3 to 5.5 times the measured transition temperature, and typically 1.3 times, on 20 its λ was typically 1.5 times the value inferred from experiment, and a few metals that hardly superconduct, or don't, got transitions of up to 12 K."}, "notes": ["The mesh of phonons stands for a supercell 12 Å wide. The electrons' smearing of 0.4 eV, with which the phonons were calculated, can hide a weak charge-density wave. For the sums over the Fermi surface, the phonons and their coupling were interpolated onto a much denser mesh.", "Our own script gets the gap at 0 K, which is Δ and not 2Δ, from the isotropic transition by Mitrović's fit, the coherence length from that gap, and the penetration depth from λ and the plasma energy, as means over directions for a crystal without defects."], "caution": "Some of these results are doubtful; see the notes after them.", "structure": {"cell": {"a": 4.135, "c": 8.932}, "sites": [["Sr", "2a", 0, 0, 0], ["Pd", "2c", "1/3", "2/3", 0.25], ["P", "2d", "1/3", "2/3", 0.75]], "relaxed_in": "r²SCAN", "starting_structure": "a calculated one from the Materials Cloud three-dimensional crystals database, as copied in the data set Massive Atomic Diversity"}, "values": {"electron_phonon_coupling_lambda": 0.47, "lambda_by_the_element_that_moves": {"Sr": 0.13, "Pd": 0.21, "P": 0.13}, "three_lowest_branches_share_of_lambda_percent": 33, "most_strongly_coupled_share_of_the_zone_that_gives_half_of_lambda_percent": 30, "superconducting_temperature_K": 0.72, "superconducting_temperature_at_other_mu_star_K": {"0.10": 1.3, "0.16": 0.34}, "superconducting_temperature_anisotropic_K": 1.1, "superconducting_temperature_by_mcmillans_formula_K": 0.83, "superconducting_temperature_by_allen_and_dynes_formula_K": 0.84, "superconducting_gap_meV": 0.11, "gap_spread_percent": 100, "london_penetration_depth_nm": 50, "coherence_length_nm": 860, "sommerfeld_coefficient_with_phonon_enhancement_mJ_per_K2_per_mol_of_formula_units": 4.7, "states_of_both_spins_at_fermi_level_per_eV_per_atom": 0.45, "plasma_energy_eV": 4.8, "root_mean_square_fermi_speed_1e6_m_per_s": 0.66, "coupling_weighted_logarithmic_mean_phonon_energy_meV": 14, "coupling_weighted_root_mean_square_phonon_energy_meV": 18, "lambda_times_mean_square_phonon_energy_meV2": 160, "phonon_energy_below_which_half_of_lambda_lies_meV": 13, "highest_phonon_energy_meV": 38}, "ground_state": {"method": "r²SCAN", "program": "dft", "energy_above_hull_meV_per_atom": 0, "magnetic_order": "none"}, "notes_on_the_results": {"notes": ["The anisotropic transition temperature is from equations that let the gap vary over the Fermi surface, and follow the density of states away from the Fermi level. At a quarter of that temperature, the middle 90% of the states at the Fermi level have gaps of 0.07 to 0.21 meV, a spread of 103% of their mean. Those gaps fall into two groups, with about 45% of the states near 0.08 and the rest near 0.18 meV.", "The isotropic gap and coherence length may be far off in a crystal with two groups of gaps.", "With an eighth of the points on the mesh for the Fermi surface, λ comes out within 1%, and the transition within 0.1 K. The full mesh's density of states is within 3% of the converged one. The phonons' own mesh wasn't refined. At q = (0.5, 0, 0) and q = (0.5, 0, 0.5) in the reciprocal axes of the cell that is given, where a distortion would double the primitive cell, the phonons are merely interpolated, so an instability there could be missed."]}, "run_times": {"this_property": ["r²SCAN single point, 2 runs (6 atoms): 4 s (108 k-points) and 9 s (864 k-points) on 4 vCPUs.", "r²SCAN relaxation (6 atoms, 405 k-points, 2 steps): 8 s on 4 vCPUs (AMD EPYC).", "r²SCAN DFPT electron–phonon coupling with its ground state, Boltzmann resistivity and Eliashberg equations (6 atoms, 486 k-points, 18-point q-mesh, 9,216-point fine k- and q-mesh): 11 min on 60 vCPUs (Intel Xeon).", "Together these used 11 vCPU-hours."]}}